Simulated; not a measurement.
{"formula": "Cs2Pd3Se4", "space_group": "Fmmm", "property": "band gap", "method": {"name": "HSE06, without phonons or spin–orbit coupling, but for the values that name the coupling", "program": "dft", "known_error": "In our tests on nine compounds of Pd, Pt or Ir without moments, none an oxide, fluoride or chloride, HSE06 missed the measured gap by 0.3 eV on average, either way."}, "notes": ["HSE06's band edges were sought on its k-mesh, at points where the ground state's bands lie at or near their edges, and where its own levels pointed to a narrower gap. So a place that symmetry doesn't fix is usually taken from those bands, and is only rough.", "Coordinates of k are in the reciprocal axes of the conventional cell."], "structure": {"cell": {"a": 6.489, "b": 11.108, "c": 14.085}, "sites": [["Cs", "8i", 0, 0, 0.346], ["Pd", "4a", 0, 0, 0], ["Pd", "8e", 0.25, 0.25, 0], ["Se", "16m", 0, 0.1677, 0.1152]], "relaxed_in": "r²SCAN+rVV10", "starting_structure": "a calculated one from the Materials Project"}, "values": {"band_gap_eV": 1.81, "gap_type": "indirect", "valence_top_at": "near k = (0.67, 0, 0)", "conduction_bottom_at": "near k = (0.41, 0.01, 1)", "least_direct_gap_eV": 2.08, "least_direct_gap_at": "near k = (0, 0.86, 1)", "band_gap_with_spin_orbit_eV": 1.8}, "ground_state": {"method": "r²SCAN+rVV10", "program": "dft", "energy_above_hull_meV_per_atom": 0, "band_gap_eV": 1.2, "magnetic_order": "none"}, "notes_on_the_results": {"notes": ["The gap with spin–orbit coupling is HSE06's, less the 0.01 eV that the coupling takes from the gap in r²SCAN on this structure.", "The remaining notes are on the crystal's structure and ground state.", "An estimate puts this formula's other structure higher. It rests on a stored DFT result in the DFT code's r²SCAN, shifted by a fit to the scale of the DFT code's r²SCAN+rVV10. Only the shift depends on a structure that a learned potential relaxed."]}, "run_times": {"this_property": ["HSE06 single point with band energies, 2 runs (9 atoms, 63 k-points): 21 s (bands at 1 k-point) and 22 s (bands at 8 k-points) on 16 vCPUs (AMD EPYC).", "r²SCAN single point, 2 runs (9 atoms): 7 s (32 k-points) and 20 s (189 k-points) on 4 vCPUs (AMD EPYC).", "r²SCAN single point with band energies, 3 runs (9 atoms, 32 k-points): from 11 s (bands at 34 k-points) to 14 s (bands at 74 k-points) on 4 vCPUs (AMD EPYC), summing to 37 s.", "r²SCAN+SOC single point with band energies (9 atoms, 32 k-points, with a search for the band edges over many further k-points): 15 s on 16 vCPUs (AMD EPYC).", "Together these used 20 vCPU-minutes.", "Of these, the runs added for a study of the band edges with spin–orbit coupling (methods run: r²SCAN, r²SCAN+SOC) used 8.3 vCPU-minutes.", "A calculation may also rest on runs that weren't added for it."]}}